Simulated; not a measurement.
{"formula": "Sn5(BF4)F9", "space_group": "P2_1/c", "property": "point defect", "of": {"defect": "F vacancy", "site": ["F", "4e", 0.1179, 0.0162, 0.5026]}, "method": {"name": "DD-RSH-CAM supercell at one k-point, with the atoms held where r²SCAN+rVV10 left them after a search in PBEsol, and corrected for its size", "program": "VASP 6.6.1, with our DFT code for the band gap and the permittivities, and pydefect 0.10.1 for the correction", "known_error": "Seven anion vacancies' levels were 0.2 eV from measured ones on average."}, "notes": ["A charge more negative than −1 would be unusual for this defect, and isn't counted.", "Only the nearest neighbours are listed, so longer bonds may be left out.", "The remaining notes are on the crystal's structure and ground state.", "The gap of a halide in r²SCAN+rVV10 is typically 25 to 35% too narrow, by our tests."], "caution": "Some of these results are doubtful; see the notes after them.", "values": {"host_band_gap_eV": 6.48, "stable_charges": [1, 0, -1], "further_charges_may_be_stable": true, "transition_levels": [{"charges": "+1/0", "above_valence_band_eV": 4.02, "below_conduction_band_eV": 2.46}, {"charges": "0/-1", "above_valence_band_eV": 4.21, "below_conduction_band_eV": 2.27}]}, "structure": {"cell": {"a": 13.453, "b": 7.546, "c": 13.801, "beta": 119.36}, "sites": [["Sn", "4e", 0.0517, 0.109, 0.3423], ["Sn", "4e", 0.1251, 0.5961, 0.5054], ["Sn", "4e", 0.2348, 0.084, 0.6811], ["Sn", "4e", 0.2982, 0.6096, 0.8183], ["Sn", "4e", 0.3791, 0.16, 0.9984], ["B", "4e", 0.4237, 0.6989, 0.1328], ["F", "4e", 0.0132, 0.1396, 0.9541], ["F", "4e", 0.078, 0.0908, 0.6834], ["F", "4e", 0.1179, 0.0162, 0.5026], ["F", "4e", 0.1452, 0.6229, 0.8242], ["F", "4e", 0.1934, 0.0307, 0.1639], ["F", "4e", 0.2017, 0.6952, 0.176], ["F", "4e", 0.2266, 0.1545, 0.0014], ["F", "4e", 0.2713, 0.1677, 0.3666], ["F", "4e", 0.3038, 0.5249, 0.3711], ["F", "4e", 0.3645, 0.6373, 0.6088], ["F", "4e", 0.3555, 0.5749, 0.0509], ["F", "4e", 0.445, 0.6388, 0.2362], ["F", "4e", 0.4741, 0.2244, 0.3688]], "relaxed_in": "r²SCAN+rVV10", "starting_structure": "a calculated one from the Materials Project"}, "ground_state": {"method": "r²SCAN+rVV10", "program": "our DFT code", "energy_above_hull_meV_per_atom": 0, "magnetic_order": "none"}, "notes_on_the_results": {"notes": ["Charges from +1 to −3 were calculated, in a supercell of 152 atoms whose images lie 13.8 Å apart. There, at one mean-value k-point, away from Γ, VASP relaxed 17 defect structures with PBEsol, and then, with r²SCAN+rVV10, the best at each charge that the defect held. A relaxation stops, often at its first step in the second functional, once it is predicted to gain under 4 meV more in the first or 8 meV in the second, and that gain is counted. One that runs out of steps may have up to 50 meV left. The size correction (after Kumagai and Oba) uses a static permittivity of 10.8 to 17.4 by axis. Of three sites it is on the one that is lowest at a charge of +1, by 0.16 and 0.99 eV in PBEsol. Its other charges were started only there, and on another site its levels may differ. Of the 13 sites that F has, only three were calculated.", "VASP then ran DD-RSH-CAM on five of the defect's structures and on the perfect cell, with the atoms held. Those are the states that were stable in r²SCAN or might become so, and the hybrid hasn't tested any other charge. The valence-band top is the perfect cell's highest level, moved by r²SCAN's step from its k-point to the true top, and the gap of 6.5 eV is DD-RSH-CAM's by our DFT code. These values leave out spin–orbit coupling, which narrows the ground state's gap by 0.03 eV. DD-RSH-CAM's share of exact exchange falls from 100% at short range to 34% at long range, which is the inverse of the crystal's electronic permittivity, and is half way between at 0.4 Å.", "The study in r²SCAN has these doubts. At a charge of −3, but for the move of the conduction-band bottom to HSE06's, electrons are bound hardly more deeply than in the perfect crystal, if at all, and may lie on the host. So that charge isn't counted. Whether a charge more negative than −1 is stable isn't known, since that turns on an energy that this method can't give. The hybrid ran only on its structures, so a level beside a charge of −3 isn't settled here either.", "As the Fermi level rises through the gap, the defect's charge seems to go from +1 to 0, then −1, then −3. (+1/0) lies 4.02 eV above the valence-band top and 2.46 eV below the conduction-band bottom. (0/−1) lies 4.21 eV above the valence-band top and 2.27 eV below the conduction-band bottom. (−1/−3) isn't settled, and came out 4.95 eV above the valence-band top and 1.53 eV below the conduction-band bottom. It takes more than one electron at once (negative U), and there the charge −2 lies 0.47 eV higher.", "Counting from the valence-band top, the study from r²SCAN+rVV10's energies, in HSE06's gap of 4.9 eV, has (+1/0) at 3.03 eV; (0/−1) at 3.06 eV; (−1/−3) at 3.81 eV. That puts (+1/0) 1.89 eV, (0/−1) 1.86 eV and (−1/−3) 1.12 eV below HSE06's conduction-band bottom. Not all of that study's levels are settled.", "At a charge of +1, its 2 nearest Sn (at first 2.06 to 2.24 Å away) move about 0.4 Å outwards. At a charge of 0, with one unpaired electron and 88% of the atoms' spin on two Sn, its 2 nearest Sn (at first 2.06 to 2.24 Å away) move about 0.35 Å inwards. At a charge of −1, one Sn atom nearby moves 1.0 Å towards the site, and then has 3 F at 2.17 to 2.23 Å, while one other Sn atom moves 0.5 Å towards the site. At a charge of −3, one Sn atom nearby moves 1.5 Å towards the site, and then has 3 F at 2.18 to 2.38 Å, while one other Sn atom moves 1.1 Å.", "At a charge of −3, DD-RSH-CAM leaves a force of 0.9 eV/Å, net of any in the perfect cell, on an atom, so that state might gain up to some tenths of an eV by relaxing.", "At a charge of −3 the defect has more electrons than its kind usually holds. The extra electrons may be trapped on the host's atoms beside it, and no run shows whether they would be lower if trapped far away.", "The charge 0 is stable by only 0.10 eV, which is within this method's error, so it may not be stable at all. In our tests on seven alkali halides, DD-RSH-CAM's gap was within 0.45 eV of the measured one in five, and 0.8 and 1.3 eV too wide in the two fluorides. So this gap may be too wide, and levels may lie nearer one edge or both than is given.", "The remaining notes are on the crystal's structure and ground state.", "The crystal's relaxation moved far from the starting structure."]}, "run_times": {"this_property": ["Our DFT code, r²SCAN DFPT permittivity and Born charges with their ground state (76 atoms, 9 k-points, further k-points of its own for the field's response): 2.4 min on 16 vCPUs (Intel Xeon).", "Our DFT code, RPA@r²SCAN dielectric matrix at one q-point with its ground state (76 atoms, 1 k-point, 5,094 empty bands, 100 eV screening cutoff): 14 min on 16 vCPUs (Intel Xeon).", "Our DFT code, DD-RSH-CAM single point (76 atoms, 9 k-points): 21 min on 32 vCPUs (Intel Xeon).", "Our DFT code, DD-RSH-CAM's screened stand-in single point with band energies (76 atoms, 9 k-points, bands at 3 k-points): 45 min on 32 vCPUs (Intel Xeon).", "Our DFT code, r²SCAN single point, 2 runs (76 atoms): 9 s (9 k-points) and 35 s (45 k-points) on 16 vCPUs (AMD EPYC).", "Our DFT code, r²SCAN single point with band energies, 4 runs (76 atoms): from 26 s (24 k-points, bands at 4 k-points) to 70 s (9 k-points, bands at 52 k-points) on 16 vCPUs (AMD EPYC), summing to 3.1 min.", "Our DFT code, HSE06 single point with band energies (76 atoms, 9 k-points, bands at 3 k-points): 11 min on 32 vCPUs (AMD EPYC).", "Our DFT code, r²SCAN DFPT Γ-point phonons, permittivity and Born charges with their ground state (76 atoms, 9 k-points, further k-points of its own for the field's response): 6.0 min on 16 vCPUs (AMD EPYC).", "pydefect, finite-size charge corrections, 22 runs: 2 to 4 s each on 4 vCPUs, summing to 60 s.", "Its runs, timed or not, include those on the perfect crystal, and the semilocal search for the defect's structures."]}}